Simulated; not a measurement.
{"formula": "Al2TiO5", "space_group": "Cmcm", "property": "point defect", "of": {"defect": "Cl on O's site", "site": ["O", "8f", 0, 0.0445, 0.617]}, "method": {"name": "r²SCAN supercell at one k-point, searched from several starting structures in PBEsol, relaxed in VASP, given its energies by single points in our DFT code, corrected for its size, and set against HSE06's band edges", "program": "VASP 6.6.1 for the supercells' structures, with our DFT code for their energies, our DFT code for the band edges and the permittivity, and pydefect 0.10.1 for the correction", "known_error": "Twenty donors' levels were 0.15 eV from measured ones on average, but the seven deeper than 0.1 eV were 0.4 off and the worst 1.4; formation energies were 0.5 eV off for Schottky and Frenkel pairs, nearly all in halides, and a like calculation of neutral oxygen vacancies was 0.8 eV off. All those tests but the oxygen vacancies' had VASP's energies for the supercells, and not our DFT code's. The cells weren't relaxed again in our DFT code, which would usually change the energies only slightly. A capture's relaxation and emission peak are more sensitive to that."}, "notes": ["Only the nearest neighbours are listed, so longer bonds may be left out. In such a compound of Ti, HSE06's gap may be too wide as well as too narrow, and the levels' depths err with it. The edges' error also passes into the formation energies of charged states, and of those with a shallow or localised carrier.", "The remaining notes are on the crystal's structure and ground state.", "In a wide-gap oxide of Ti, V, Nb, Ta, Mo or W, the gap in r²SCAN is typically 0 to 15% below the measured edge of absorption, by our tests."], "caution": "Some of these results are doubtful; see the notes after them.", "structure": {"cell": {"a": 3.592, "b": 9.347, "c": 9.671}, "sites": [["Al", "8f", 0, 0.1405, 0.0557], ["Ti", "4c", 0, 0.8159, 0.25], ["O", "4c", 0, 0.2359, 0.25], ["O", "8f", 0, 0.0445, 0.617], ["O", "8f", 0, 0.3125, 0.5665]], "relaxed_in": "r²SCAN", "starting_structure": "a calculated one from the Materials Project"}, "values": {"host_band_gap_eV": 4.75, "stable_charges": [1, 0], "transition_levels": [{"charges": "+1/0", "above_valence_band_eV": 3.91, "below_conduction_band_eV": 0.84}], "formation_energy_with_fermi_level_at_valence_band_top_eV": {"+1": -1.1, "0": 2.81}, "formation_energy_with_fermi_level_in_mid_gap_eV": 1.27, "growth_for_these_energies": {"favours_the_defect": "most", "chemical_potentials_from_elements_at_0_K_eV": {"Cl": -1.9, "O": -4.0}, "in_equilibrium_with": ["the phases into which the crystal would decompose, in its place", "solid Al₂O₃ from the Materials Project", "solid TiOCl from our own calculations"]}, "unpaired_electrons": {"+1": 0, "0": 1}, "capture_of_a_carrier": {"charge_before": 0, "captures": "hole", "zero_phonon_line_eV": 3.91, "relaxation_energy_eV": 0.58, "mean_phonon_energy_meV": 104, "huang_rhys_factor": null, "classical_barrier_to_nonradiative_capture_eV": 4.8, "emission_peak_if_radiative_eV": 3.33, "emission_width_at_300_K_eV": 0.59}}, "ground_state": {"method": "r²SCAN", "program": "our DFT code", "energy_above_hull_meV_per_atom": 23, "magnetic_order": "none"}, "notes_on_the_results": {"notes": ["Charges from +1 to −1 were calculated, in a supercell of 96 atoms whose images lie 10.0 Å apart. There, at one mean-value k-point, away from Γ, VASP relaxed ten defect structures with PBEsol, and then, with r²SCAN, the best at each charge that the defect held. A relaxation stops, often at its first step in the second functional, once it is predicted to gain under 4 meV more in the first or 8 meV in the second, and that gain is counted. One that runs out of steps may have up to 50 meV left. The size correction (after Kumagai and Oba) uses a static permittivity of 9 to 24 by axis. Of three sites it is on the one that is lowest at a charge of +1, by 0.05 and 0.83 eV in PBEsol. Its other charges were started only there, and on another site its levels may differ.", "Aligned by the mean electrostatic potential, HSE06's valence-band top lies 0.76 eV below r²SCAN's, and its conduction-band bottom 0.54 eV above r²SCAN's, whose gap is 3.45 eV with the supercell's settings. Unless it is said below, a deep level stays put while those edges move, so its depth changes by that edge's shift.", "The formation energies and levels are from single points in our DFT code with r²SCAN, at the same k-point, on the structures that VASP relaxed: the perfect cell's and the defect's at charges of +1 and 0. The elements' energies are our DFT code's too, as the chemical potentials are. The structures, the spins, the orbitals that decide which states count and the relaxation that follows a capture are VASP's. So are r²SCAN's own gap and band edges above, and the energy by which the perfect crystal traps a carrier, which therefore compares only roughly with the energies here.", "At a charge of +1, it has 2 Al at 2.16 to 2.28 Å, 1 Ti at 2.25 Å and 2 O at 2.54 to 2.58 Å, where O had 2 Al at 1.83 to 1.90 Å, 1 Ti at 1.83 Å and 2 O at 2.41 to 2.57 Å, and lies 0.3 Å off the site. At a charge of 0, with one unpaired electron and 66% of the atoms' spin on one Ti, it has 2 Al at 2.17 to 2.40 Å, 1 Ti at 2.27 Å and 2 O at 2.57 to 2.60 Å, where O had 2 Al at 1.83 to 1.90 Å, 1 Ti at 1.83 Å and 1 O at 2.57 Å, and lies 0.8 Å off the site.", "These energies put the crystal 23 meV per atom above its competing phases of other formulas, which is within the functional's error, so it is taken as level with them, which narrows the chemical potentials' range or fixes them.", "At a charge of 0 the defect can capture a hole from the valence-band top, which frees 3.91 eV. The atoms then move, by 3.6 amu^½ Å in mass-weighted distance, and give 0.58 eV to phonons, so the emission peaks at 3.33 eV. Of that relaxation, 0.35 eV is the correction for the cell's size, mostly for the ions' polarisation beyond it. The motion and its forces are only those within the cell. By the forces that set off that motion, the phonons' mean energy is 104 meV, and so the Huang–Rhys factor is 5.6. That makes the band 0.58 eV wide at half its height in the cold, and 0.59 eV at 300 K. The two states' parabolas cross 4.8 eV up, which is the classical barrier to capture without light. Any error in HSE06's gap passes into these energies. Stiff modes rule the phonons' mean energy, and far softer ones the atoms' motion, so that Huang–Rhys factor can't be trusted. The hole is taken from its band's edge, though by this method it first traps itself in this crystal, by 0.39 eV, which would lower the zero-phonon line by as much. In our tests in GaN, this method's emission peaks were 0.15 to 0.9 eV too low.", "Cl₂ and O₂ are taken as no richer than at 1000 K and 1 bar, and all else is at 0 K. With the Fermi level less than 1.10 eV above the valence-band top its energy is below zero, so it would form until it had pushed the Fermi level back."]}, "run_times": {"this_property": ["Our DFT code, r²SCAN single point, 4 runs: from 15 s (16 atoms, 80 k-points) to 1.8 min (96 atoms, 1 k-point, spin-polarised) on 4 vCPUs (Intel Xeon), summing to 4.1 min.", "Our DFT code, HSE06 single point with band energies (16 atoms, 48 k-points, bands at 3 k-points): 32 s on 16 vCPUs (AMD EPYC).", "Our DFT code, r²SCAN single point with band energies (16 atoms, 108 k-points, bands at 4 k-points): 4 s on 4 vCPUs (AMD EPYC).", "Our DFT code, r²SCAN DFPT Γ-point phonons, permittivity and Born charges with their ground state (16 atoms, 80 k-points, further k-points of its own for the field's response): 14 s on 16 vCPUs (AMD EPYC).", "pydefect, finite-size charge corrections, 11 runs: 2 to 3 s each on 4 vCPUs, summing to 24 s.", "Its runs, timed or not, include those on the perfect crystal, and any on an element, but not those behind its hull of competing phases."]}}